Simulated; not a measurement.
{"formula": "Mg3Pd2In2", "space_group": "R-3m", "property": "optical response and colour of a metal", "method": {"name": "r²SCAN", "program": "dft", "known_error": "In our tests on 21 metals, its reflectance near 633 nm missed the measured one by 4 percentage points in the median, but by 19 to 28 in copper, TiN and AuAl₂, and in an earlier test by 38 in VN."}, "notes": ["The spectrum is that of independent particles, without local fields or spin–orbit coupling. The free electrons' damping isn't calculated, but taken as 0.1 eV. The transitions between bands are smeared by 0.1 eV, and their lifetimes, which would smooth peaks and dips, are left out.", "A reflectance is a flat surface's at normal incidence, and the colour is that of its mirror reflection in daylight. They and ε are means over polarisations. The film is free-standing and has that mean ε, and the sunlight is AM1.5G. The sphere is far smaller than the wavelength, and a value for a range is a mean over photon energy. The dip is the lowest clear local minimum from 390 to 750 nm, and its place is only rough.", "The lowest plasmon is taken as the first energy at which ε₁ rises through zero with an ε₂ under 2, or under 5 if that zero is sharp. The strongest peak of energy loss can lie far higher. Over 8 eV ε₁ often grazes zero, so the plasmon can be many eV wide, and another zero could have counted. Its energy hasn't been tested against measurement."], "values": {"unscreened_plasma_energy_of_free_electrons_eV": 6.3, "least_unscreened_plasma_energy_over_polarisations_eV": 3.57, "polarisation_of_plasmon_and_onset": "across c", "lowest_plasmon_eV": 12.48, "interband_onset_eV": null, "reflectance_percent": {"450 nm": 58, "550 nm": 61, "633 nm": 57, "650 nm": 57}, "permittivity_at_633_nm": {"ε1": -4.6, "ε2": 21}, "dip_in_reflectance": {"wavelength_nm": 650, "reflectance_percent": 57}, "interband_ε2": {"0.5 eV": 39, "0.75 eV": 24, "1 eV": 21, "1.25 eV": 23, "1.5 eV": 16, "2 eV": 20, "3 eV": 12, "5 eV": 3.5}, "plasmonic_quality_−ε1/ε2_at_633_nm": 0.22, "colour_CIELAB": {"L*": 82, "a*": -2, "b*": 1, "C*": 2}, "sunlight_absorbed_by_an_opaque_piece_percent": 32, "daylight_through_a_10_nm_film_percent": 23, "width_of_hyperbolic_range_eV": 0.0, "absorption_of_a_small_sphere_in_water_um2_per_um3": {"400 to 700 nm": 17, "700 to 1350 nm": 3.8}, "mean_interband_ε2_from_800_to_2500_nm": 23}, "structure": {"cell": {"a": 4.658, "c": 21.425}, "sites": [["Mg", "3a", 0, 0, 0], ["Mg", "6c", 0, 0, 0.1361], ["Pd", "6c", 0, 0, 0.2623], ["In", "6c", 0, 0, 0.4013]], "relaxed_in": "r²SCAN", "starting_structure": "a calculated one from the Alexandria database"}, "ground_state": {"method": "r²SCAN", "program": "dft", "energy_above_hull_meV_per_atom": 0, "magnetic_order": "none"}, "notes_on_the_results": {"notes": ["The free electrons' plasma energy is 6.30 eV (7.3 across c and 3.6 along c). The plasmon is given for light polarised across c, where the crystal conducts best. With the transitions between bands, the lowest plasmon lies at 12.48 eV, where that polarisation's ε₁ rises through zero and ε₂, with the free electrons' part, is 0.64.", "For light polarised across c, the ε₂ of the transitions between bands is already over 1 at 0.3 eV, the lowest energy that is looked at, so no onset is given. A clear window, in which it stays under 1 just above the plasmon, is looked for only where the plasmon lies under 5 eV.", "At 633 nm, by axis, ε is −3.5 + 13i across c and −6.6 + 36i along c. Depending on the polarisation, it reflects 53% across c and 66% along c, a contrast of 13 points.", "Between 0.5 and 5 eV, a small sphere of it in water absorbs with its most prominent peak at 1.84 eV, where its cross-section for each volume is 15 μm² per μm³ and ε is −5.6 + 9.5i for the polarisation that absorbs most. By 5 eV that cross-section has risen further, to 128. The sphere's plasmon needs ε₁ near −3.5 and a small ε₂.", "From 0.55 eV to 1.80 eV, ε₁ is negative for one polarisation and positive for another. But to count as hyperbolic it has to be larger in size than ε₂ in both, and no such range is 0.05 eV wide. Within that stretch it comes nearest at 1.07 eV, where ε is −40 + 23i across c and 18 + 28i along c."]}, "run_times": {"this_property": ["r²SCAN single point with independent-particle optics (7 atoms, 500 k-points, 97 bands, k·p interpolation between the k-points): 63 s on 4 vCPUs (AMD EPYC)."]}}